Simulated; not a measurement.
{"formula": "Ca2Cu3AgGa4", "space_group": "P-4m2", "property": "electric field gradients and quadrupole couplings", "method": {"name": "r²SCAN", "program": "dft", "known_error": "In our tests on 74 crystals, 83 quadrupole couplings of various elements lay typically 10% from the measured ones, and within 25% four times in five, though small ones can be far off."}, "notes": ["The gradients are for atoms at rest. Vzz is the tensor's principal value of largest size. A coupling is the size of eQVzz/h, for the isotope's tabulated quadrupole moment Q (Stone, IAEA, INDC(NDS)-0833, 2021). A site's number counts its element's sites in the structure's order."], "caution": "Some of these results are doubtful; see the notes after them.", "values": {"sites": {"Ca": {"Vzz_1e21_V_per_m2": 1.1, "asymmetry": 0.07, "isotope": "43Ca", "quadrupole_coupling_size_MHz": 1.09, "highest_NQR_line_MHz": 0.233}, "Cu1": {"Vzz_1e21_V_per_m2": -0.41, "asymmetry": 0.0, "Vzz_axis": "along c", "isotope": "63Cu", "quadrupole_coupling_size_MHz": 2.18, "highest_NQR_line_MHz": 1.09}, "Cu2": {"Vzz_1e21_V_per_m2": -0.59, "asymmetry": 0.08, "Vzz_axis": "along c (towards a neighbouring Ga)", "isotope": "63Cu", "quadrupole_coupling_size_MHz": 3.12, "highest_NQR_line_MHz": 1.56}, "Ag": {"Vzz_1e21_V_per_m2": null}, "Ga1": {"Vzz_1e21_V_per_m2": -3.2, "asymmetry": 0.0, "isotope": "69Ga", "quadrupole_coupling_size_MHz": 13.2, "highest_NQR_line_MHz": 6.61}, "Ga2": {"Vzz_1e21_V_per_m2": -3.24, "asymmetry": 0.0, "isotope": "69Ga", "quadrupole_coupling_size_MHz": 13.4, "highest_NQR_line_MHz": 6.7}, "Ga3": {"Vzz_1e21_V_per_m2": -2.58, "asymmetry": 0.05, "isotope": "69Ga", "quadrupole_coupling_size_MHz": 10.7, "highest_NQR_line_MHz": 5.33}}}, "structure": {"cell": {"a": 4.121, "c": 10.633}, "sites": [["Ca", "2g", 0, 0.5, 0.2576], ["Cu", "1a", 0, 0, 0], ["Cu", "2g", 0, 0.5, 0.6295], ["Ag", "1b", 0.5, 0.5, 0], ["Ga", "1c", 0.5, 0.5, 0.5], ["Ga", "1d", 0, 0, 0.5], ["Ga", "2g", 0, 0.5, 0.8567]], "relaxed_in": "r²SCAN", "starting_structure": "a calculated one from the Alexandria database"}, "ground_state": {"method": "r²SCAN", "program": "dft", "energy_above_hull_meV_per_atom": 46, "magnetic_order": "none"}, "notes_on_the_results": {"notes": ["In 10²¹ V/m², Vzz comes out as −0.66 (asymmetry 0.00) at Ag. That isn't given as a value, since it changes much with the k-points.", "At Cu1, a coarser mesh of k-points changes the gradient by 18%.", "By Löwdin's projections, Cu1's d orbitals hold 9.73 electrons, and dxy + dx²−y² − (dxz + dyz)/2 − dz² is +0.01, with z along the axis of Vzz; Cu2's d orbitals hold 9.70 electrons, and dxy + dx²−y² − (dxz + dyz)/2 − dz² is 0.00, with z along the axis of Vzz. These counts move charge from anions to cations, so they compare only between sites with like neighbours, and to about 0.03 electron. A positive imbalance makes Vzz more positive, but uneven p orbitals, which aren't counted, often outweigh it.", "At Ca, Ga1, Ga2 and Ga3, a coarser mesh of k-points may change the gradient by up to a quarter, or by 0.04 × 10²¹ V/m² where it is small."]}, "run_times": {"this_property": ["r²SCAN single point with electric field gradients (10 atoms, 2,250 k-points): 40 s on 16 vCPUs (AMD EPYC).", "r²SCAN single point with electric field gradients (10 atoms, 968 k-points): 61 s on 4 vCPUs (AMD EPYC).", "r²SCAN single point (10 atoms, 486 k-points): 48 s on 4 vCPUs (AMD EPYC).", "Together these used 18 vCPU-minutes."]}}